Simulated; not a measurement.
{"step": "CH3N* → CH2N* + H*", "face": "NiSi(111)", "about": "Part of a network of reactions for the thermal atomic layer deposition of NiSi on itself. The slab was cut from the crystal at rev-vdW-DF2's lattice (a = 5.156, b = 3.364, c = 5.600 Å), and is 8.2 Å thick, with its lowest 57% of atoms held and Ni and Si outermost. In rev-vdW-DF2 it had the lowest surface energy, by only 1 to 3%, of 39 endings of 9 low-index faces that aren't polar, each in its smallest cell, at chemical potentials midway between those of the film's equilibria with its two neighbouring solids. In rev-vdW-DF2's tests of this slab with Cl, CO and an adatom, a finer k-mesh than the energies' moved an energy of adsorption by up to 0.01 eV (0.8%), a wider cell (where the site was the same) by 0.009 eV (0.7%), and more held layers by 0.03 eV (2.3%), where the percentages are of those energies' mean size.", "method": "Plane-wave PAW DFT in our DFT code. rev-vdW-DF2 made the structures and vibrations, from starts that learned potentials proposed, and r²SCAN+rVV10, optB88-vdW and RPBE are single points on those structures. optB88-vdW is close kin to rev-vdW-DF2, so their agreement shows little, and RPBE has no dispersion, so it binds large fragments too weakly. A star marks what is adsorbed. Each fragment is alone in its cell on a clean face, where a film that grows is crowded and rough. Energies are electronic, with no zero-point energy unless they say so. The slab is Ni42Si48, with its lowest 51 atoms held, in a cell of 1.16 nm² by 25 Å, with a dipole correction. Its k-mesh is 2×2 shifted for structures and 3×3 shifted for energies, which are extrapolated from a Gaussian smearing of 0.2 eV. Each energy had a search for lower electronic states. rev-vdW-DF2's also tested for a magnet, and the other methods have spin only where it found one. Wavenumbers are with the slab held still, so by the reduced mass the stretch of a bond to one of its atoms is too low, by up to about half where that atom is much the lighter. Reactants and products are each at their lowest found, and apart, from runs that aren't among those timed here. Atoms count as bonded within 1.22 times the sum of their covalent radii plus 0.1 Å, and hollows of different stacking aren't told apart.", "search": "The learned potential PET-MAD began 18 scans and 40 guesses with the bonds half made, and refined the lowest, which it also tried at 24 other places. Another learned potential climbed from 32 copies of the lowest tops. DFT tried 3 of the lowest paths, and a lower one may exist. Moves between sites and conformers are taken to be faster than the step. One calculator jumped between all these structures, which is the likely cause of any warning on its trajectory's energy.", "known_errors": ["Against 15 barriers of small molecules on Ru, Rh, Ir and NiAl, derived from measurements (three are those of functionals that match molecular beams, one of them RPBE), the mean absolute error was 0.41 eV (46% of the mean size) in rev-vdW-DF2, 0.50 (55%) in r²SCAN+rVV10, 0.35 (39%) in optB88-vdW and 0.16 (18%) in RPBE. On average rev-vdW-DF2 put the 7 from the gas 0.56 eV (77%) too low, the 5 splittings on the surface 0.29 eV (31%) too low and the 3 recombinations 0.28 eV (22%) too high. In rev-vdW-DF2, 29 differences between them of over 0.2 eV (0.87 on average) were 58% off, and 86% had the right sign. So rev-vdW-DF2 missed our pass mark (0.2 eV and 25%, with differences under 50% off and 85% right in sign). RPBE met it. Trends between faces are barely tested. No measured case had a halogen, a precursor or a large ligand, or was on Mo or a silicide.", "A random 162 steps were searched again on PET-MAD alone, about three times as hard and from another seed. In rev-vdW-DF2 its top was over 0.1 eV lower (about 14% of a typical barrier) in 24, and that much higher in 11. Only 10 of the lower ones were converged saddles that lead to the products, and those were at most 0.5 eV lower.", "As a test of the program alone, VASP made r²SCAN+rVV10 single points on the same structures for 1099 steps of smaller fragments without spin. Its barriers differed from our DFT code's by a mean 0.004 eV (0.6% of their mean size), and by at most 0.03."], "outcome": "The top is a saddle that was converged on DFT's forces, with a negative curvature along its mode. DFT relaxations from its two sides gave the structures before and after it. Those could stop at 0.05 eV/Å, so either may be a shelf and no true minimum.", "top_above_the_reactants_eV": {"rev-vdW-DF2": 1.01, "r²SCAN+rVV10": 1.02, "optB88-vdW": 1.04, "RPBE": 1.11, "range": "0.10 eV, 10% of their mean size (0.03 eV without RPBE)"}, "reaction_energy_eV": {"rev-vdW-DF2": -0.19, "r²SCAN+rVV10": -0.33, "optB88-vdW": -0.18, "RPBE": -0.15, "range": "0.18 eV, 85% of their mean size (0.15 eV without RPBE)", "signs": "agree"}, "rates": {"about": "By transition-state theory, at kT/h over the highest in free energy of the top and the two sides, with no tunnelling, diffusion or count of equivalent paths. Where two fragments meet, a constant is per site, and is to be multiplied by both coverages. The adsorbate's atoms vibrate harmonically on a rigid slab, with imaginary modes and those under 50 cm⁻¹ raised to that, which understates the entropy of what is loosely bound.", "°C": [200, 300, 400], "forward": {"rev-vdW-DF2_zero_point_change_to_the_top_eV": -0.15, "rev-vdW-DF2_prefactor_over_the_top_at_300_°C_per_s": "1.6e+12", "log10_rate_constant_per_s": {"rev-vdW-DF2": [3.0, 4.7, 5.8], "r²SCAN+rVV10": [2.9, 4.6, 5.7], "optB88-vdW": [2.7, 4.4, 5.6], "RPBE": [1.9, 3.7, 5.0], "range": [1.1, 1.0, 0.8], "range_without_RPBE": [0.3, 0.3, 0.2]}}, "backward": {"rev-vdW-DF2_zero_point_change_to_the_top_eV": -0.05, "rev-vdW-DF2_prefactor_over_the_top_at_300_°C_per_s": "1.2e+13", "log10_rate_constant_per_s": {"rev-vdW-DF2": [0.8, 3.0, 4.5], "r²SCAN+rVV10": [-0.8, 1.7, 3.4], "optB88-vdW": [0.5, 2.7, 4.3], "RPBE": [0.1, 2.4, 4.0], "range": [1.6, 1.3, 1.1], "range_without_RPBE": [1.6, 1.3, 1.1]}}}, "in_rev-vdW-DF2": {"apart": {"CH3N*": "N to 2 Si", "CH2N*": "C to 1 Si; N to 2 Si", "H*": "H to 1 Si"}, "along_the_path": {"before": {"eV_against_the_top_on_the_structures_mesh": -0.49, "parting_C1–H2_Å": 1.11, "bonded": "N to 2 Si"}, "top": {"eV_against_the_top_on_the_structures_mesh": 0.0, "parting_C1–H2_Å": 1.65, "bonded": "H to 1 Si; N to 2 Si"}, "after": {"eV_against_the_top_on_the_structures_mesh": -0.16, "parting_C1–H2_Å": 2.68, "bonded": "H to 1 Si; N to 2 Si"}}, "at_the_top": {"bonds_to_the_slab_Å": {"H2–Si(s)": [1.62], "N5–Si(s)": [1.87, 1.87]}, "own_bonds_Å": {"C1–H3": 1.09, "C1–H4": 1.09, "C1–N5": 1.34}, "bader_charge_e": -1.53, "bader_charges_e": {"C1": 0.49, "H2": -0.43, "H3": 0.07, "H4": 0.07, "N5": -1.72}, "work_function_eV": {"clean": 4.92, "with_it": 4.51}, "largest_move_of_a_slab_atom_Å": 0.41, "wavenumbers_cm-1": "634i 208 250 357 474 512 540 894 984 1149 1267 1432 1501 2990 3093", "structure_Å": "C1 0.00 0.00 1.81; H2 0.62 -1.46 1.36; H3 0.85 0.21 2.46; H4 -0.90 -0.44 2.25; N5 -0.12 0.70 0.67; Si(s) 1.27 -2.05 0.00; Si(s) -1.55 0.45 -0.50; Si(s) 1.40 1.17 -0.30"}}, "run_times": ["a search for a fragment's poses with the learned potential PET-MAD (95 atoms): 240 s on 16 vCPUs (AMD EPYC).", "a search for a step's saddles with the learned potential PET-MAD (95 atoms): 648 s on 16 vCPUs (AMD EPYC).", "rev-vdW-DF2 search for a saddle and its ends in our DFT code, with the learned potential PET-MAD choosing the steps, 2 runs (95 atoms): 484 to 697 s each on 16 vCPUs (AMD EPYC).", "rev-vdW-DF2 relaxation of a slab in our DFT code (90 atoms): 40 s on 16 vCPUs (AMD EPYC).", "rev-vdW-DF2 single point on a slab in our DFT code, with a search for lower electronic states, 3 runs (90 to 95 atoms): 27 to 455 s each on 16 vCPUs (AMD EPYC).", "r²SCAN+rVV10 single point on a slab in our DFT code, with a search for lower electronic states, 2 runs (90 to 95 atoms): 126 to 317 s each on 16 vCPUs (AMD EPYC).", "optB88-vdW single point on a slab in our DFT code, with a search for lower electronic states, 2 runs (90 to 95 atoms): 44 to 89 s each on 16 vCPUs (AMD EPYC).", "RPBE single point on a slab in our DFT code, with a search for lower electronic states, 2 runs (90 to 95 atoms): 29 to 70 s each on 16 vCPUs (AMD EPYC).", "searches for saddles and their ends with a learned potential, and not DFT (95 atoms): 12 s on one shared H100.", "rev-vdW-DF2 force constants of an adsorbate by finite differences in our DFT code (95 atoms): 791 s on 16 vCPUs (AMD EPYC)."]}